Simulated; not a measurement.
{"formula": "Ba2LaSnS5", "space_group": "Cmc2_1", "property": "Seebeck coefficient against doping and temperature", "of": {"carriers": "electrons"}, "method": {"name": "Boltzmann equation at a constant relaxation time, on HSE06's bands with spin–orbit coupling, as our own script fitted them to its levels and r²SCAN's", "program": "The DFT code and BoltzTraP2 26.3.1", "known_error": "In our tests on five undoped semimetals at 300 K, it had the wrong sign in two, and missed the measured coefficients by 8 to 79 μV/K, while it gave another, Fe₂VAl, a false gap of about 1 eV. In later tests with the DFT code on ScAs and WSi₂, whose bands overlap by over 1 eV, it had the right signs, and missed their small coefficients by up to 7 μV/K. Our only test on a doped crystal whose bands overlap by over 0.1 eV in r²SCAN was Cu₃SbSe₄, which is really a semiconductor, and there it missed measured coefficients by up to 370 μV/K. Our checks add no k-points between the lines that a note describes, so a value can occasionally be off by several times what they show, above all where many bands cross near an edge, as in a supercell."}, "notes": ["Each mass is that of one parabolic band with as many electrons and the same conductivity or Seebeck coefficient. Those are of the electrons alone, and count the undoped crystal's own among them. The Seebeck mass is null where no such band was found.", "While one sign of carrier conducts, the coefficient depends on how the relaxation time changes with energy, and not on its length. The second set of values has scattering in proportion to the density of states, which in doped crystals missed measurements by more, nearly always falling short, and sometimes had the wrong sign. Among undoped semimetals it had the measured sign in CoSi, NbP, NbAs, TaAs and ScAs, but on r²SCAN's bands not in Fe₂VAl.", "Doping only moves the Fermi level in the static crystal's bands, which is crude at 10²¹ per cm³. Phonon drag and polarons are left out, and whether the crystal can be so doped or so heated isn't calculated."], "caution": "Some of these results are doubtful; see the notes after them.", "values": {"net_doping_per_cm3": [1e+18, 1e+19, 1e+20, 1e+21], "seebeck_coefficient_microvolt_per_K": {"300 K": [2, 2, 2, 0], "600 K": [3, 3, 3, 1], "900 K": [4, 4, 5, 3]}, "seebeck_coefficient_with_scattering_by_density_of_states_microvolt_per_K": {"300 K": [3, 3, 4, 23], "600 K": [6, 6, 7, 45], "900 K": [9, 9, 12, 59]}, "seebeck_coefficient_by_axis_microvolt_per_K": {"a": {"300 K": [1, 1, 2, 2], "600 K": [3, 3, 3, 6], "900 K": [4, 4, 4, 9]}, "b": {"300 K": [null, null, null, null], "600 K": [null, null, null, null], "900 K": [null, null, null, null]}, "c": {"300 K": [null, null, null, -73], "600 K": [null, null, null, -123], "900 K": [null, null, null, -156]}}, "conductivity_over_relaxation_time_1e18_per_ohm_m_s": {"300 K": [99, 99, 98, 87], "600 K": [99, 99, 98, 88], "900 K": [99, 99, 97, 88]}, "conductivity_over_relaxation_time_by_axis_1e18_per_ohm_m_s": {"a": {"300 K": [300, 290, 290, 250], "600 K": [290, 290, 290, 250], "900 K": [290, 290, 290, 250]}, "b": {"300 K": [null, null, null, null], "600 K": [null, null, null, null], "900 K": [null, null, null, null]}, "c": {"300 K": [null, null, null, 8.0], "600 K": [null, null, null, 8.5], "900 K": [null, null, null, 9.3]}}, "undoped_seebeck_coefficient_microvolt_per_K": {"300 K": 2, "600 K": 3, "900 K": 4}, "undoped_seebeck_coefficient_with_scattering_by_density_of_states_microvolt_per_K": {"300 K": 3, "600 K": 6, "900 K": 9}, "undoped_seebeck_coefficient_by_axis_microvolt_per_K": {"a": {"300 K": 1, "600 K": 3, "900 K": 4}, "b": {"300 K": null, "600 K": null, "900 K": null}, "c": {"300 K": null, "600 K": null, "900 K": null}}, "undoped_conductivity_over_relaxation_time_1e18_per_ohm_m_s": {"300 K": 99, "600 K": 99, "900 K": 99}, "undoped_conductivity_over_relaxation_time_by_axis_1e18_per_ohm_m_s": {"a": {"300 K": 300, "600 K": 290, "900 K": 290}, "b": {"300 K": null, "600 K": null, "900 K": null}, "c": {"300 K": null, "600 K": null, "900 K": null}}, "undoped_carriers_of_each_sign_per_cm3": {"300 K": 1.9e+21, "600 K": 1.9e+21, "900 K": 1.9e+21}, "fermi_level_above_the_conduction_band_bottom_eV": {"300 K": [1.6, 1.61, 1.66, 2.08], "600 K": [1.6, 1.6, 1.66, 2.07], "900 K": [1.6, 1.6, 1.66, 2.06]}, "conductivity_mass_in_electron_masses": {"300 K": [1.2, 1.2, 1.3, 1.5], "600 K": [1.2, 1.2, 1.3, 1.5], "900 K": [1.2, 1.2, 1.3, 1.5]}, "seebeck_mass_in_electron_masses": {"300 K": [null, null, null, 1.3], "600 K": [null, null, null, 0.87], "900 K": [null, null, null, 0.62]}, "highest_power_factor_over_relaxation_time_1e10_W_per_m_K2_s": {"300 K": null}, "doping_at_that_power_factor_per_cm3": {"300 K": null}, "seebeck_coefficient_at_that_power_factor_microvolt_per_K": {"300 K": null}, "overlap_of_these_bands_eV": 2.8}, "structure": {"cell": {"a": 4.508, "b": 17.993, "c": 12.454}, "sites": [["Ba", "4a", 0, 0.1125, 0], ["Ba", "4a", 0, 0.128, 0.3709], ["La", "4a", 0, 0.2121, 0.668], ["Sn", "4a", 0, 0.4561, 0.2331], ["S", "4a", 0, 0.0448, 0.6473], ["S", "4a", 0, 0.2898, 0.0215], ["S", "4a", 0, 0.3198, 0.3167], ["S", "4a", 0, 0.365, 0.6831], ["S", "4a", 0, 0.4952, 0.9155]], "relaxed_in": "r²SCAN+rVV10", "starting_structure": "a calculated one from the Alexandria database"}, "ground_state": {"method": "r²SCAN+rVV10", "program": "dft", "energy_above_hull_meV_per_atom": 56, "magnetic_order": "none"}, "notes_on_the_results": {"notes": ["The bands are r²SCAN's, corrected by a fit to HSE06's own levels at 36 k-points. Near the edges the fit misses a point that is left out of it by about 2 meV, on average.", "The bands have an overlap of 2.80 eV, against an overlap of 2.40 eV in r²SCAN with spin–orbit coupling. A narrow gap or an overlap can change much with the method, and these results with it. HSE06 was made self-consistent on a thin k-mesh, which can widen a narrow gap by about 0.05 eV. HSE06 places f bands only roughly, so these results would be unreliable if the narrow f bands of La lay near a band edge, which this calculation doesn't tell.", "The sums count the calculated bands' states within 1.2 eV of the band edges, with BoltzTraP2's limit on the Fermi function's argument (fd._FD_XMAX) set to 60. For the second set, our script finds the mean squared velocity at each energy in bins of 0.005 meV, on up to eight randomly shifted k-meshes.", "BoltzTraP2 interpolated the bands from 3,027 k-points that symmetry leaves distinct, and misses further points in and around the overlap by about 2 meV. The crystal's lattice planes lie up to 12.5 Å apart, so each k-point near a band edge was put on a line of 16 across the zone, at right angles to those planes. As a check, the sums were repeated with lines of half as many, and with a Fourier series that is smoother from one line to the next, and on a coarser mesh of the interpolated bands, each time with other random shifts. That changes the given tables of Seebeck coefficients and conductivities by 5% or less, with a coefficient's size taken as at least 86 μV/K and at most 500. Any that it changes by over 5%, or doesn't give, is null, as is an axis's coefficient wherever its conductivity is. So is any mass or power factor that rests on one, or itself changes by over 10%, or whose best doping isn't settled. The values along an axis are null wherever it conducts under 2% as well as the best, since the fit's errors of a few meV can exceed the bands' own dispersion along it.", "If the real crystal has a gap, even HSE06 may leave it too narrow or closed, since the structure was relaxed without one, which can move the bonds that set it.", "The undoped crystal's own electrons and holes change the coefficient by 10 μV/K or more up to 10²⁰ per cm³ at 300 K, up to 10²¹ at 600 K and up to 10²¹ at 900 K, and the second set's often at heavier doping and lower temperature too. Those values, of which some even have their sign reversed, hang on the overlap, and on giving electrons and holes the same relaxation time.", "The undoped values hang on the overlap, and the coefficient above all on the assumption that electrons and holes have the same relaxation time.", "The values without an axis are for grains of all orientations side by side. It can conduct under 5% as well along b and along c as it does at best, so the coefficient there is of little use, and a few carriers of the other sign can set it.", "The highest power factor is sought among the dopings of 10¹⁷ to 10²¹ per cm³ that give the coefficient the carriers' own sign, and leave the Fermi level within 0.5 eV of the overlap. At 600 and 900 K there is no such doping."]}, "run_times": {"this_property": ["r²SCAN single point (18 atoms, 24 k-points): 23 s on 4 vCPUs (AMD EPYC).", "r²SCAN single point (18 atoms, 180 k-points): 25 s on 16 vCPUs (AMD EPYC).", "r²SCAN single point with band energies (18 atoms, 120 k-points, bands at 99 k-points): 43 s on 16 vCPUs (AMD EPYC).", "r²SCAN+SOC single point with band energies, 12 runs (18 atoms, 120 k-points): from 49 s (bands at 12 k-points) to 6.1 min (bands at 85 k-points) on 16 vCPUs (Intel Xeon), summing to 41 min.", "Gaussian-process model of a hybrid's correction to the bands, 3 runs: 1 s each on 4 vCPUs (Intel Xeon), summing to 3 s.", "HSE06+SOC single point with band energies, 3 runs (18 atoms, 10 k-points, light settings): from 4.3 min to 5.7 min (both of those: bands at 9 k-points) on 32 vCPUs (Intel Xeon), summing to 15 min.", "r²SCAN+SOC single point with band energies, 28 runs (18 atoms, 120 k-points): from 1.8 min to 18 min (both of those: bands at 85 k-points) on 16 vCPUs (Intel Xeon), summing to 2.7 h.", "BoltzTraP2, band interpolation and Boltzmann transport, 4 runs (18 atoms, 60 bands): from 1.8 min to 3.8 min (both of those: 3,027 irreducible k-points) on 4 vCPUs (AMD EPYC), summing to 10 min.", "Together these used 63 vCPU-hours."]}}